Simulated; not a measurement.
{"formula": "CoAsO2Cl", "space_group": "P2_1/m", "property": "refractive index and optical absorption", "method": {"name": "r²SCAN+U by independent particles, moved to HSE06's gap, without excitons, local fields, phonons or spin–orbit coupling", "program": "dft", "known_error": "We have no test on magnets, and in our tests on 54 other crystals with direct gaps over 1.2 eV, it missed the refractive index measured below the gap by 3% on average."}, "notes": ["In a magnet one shift for all transitions is crude, and those within an ion's own shell, which colour many such crystals, are missing.", "The onsets share the error of HSE06's gap. In our tests on 44 magnetic insulators of 3d metals, HSE06 missed the measured gap, mostly an edge of absorption, by 0.7 eV on average, and was usually too wide.", "The remaining notes are on the crystal's structure and ground state.", "In our tests on oxides, the gap in r²SCAN with a U missed measured ones by 0.5 eV on average, and was about as often too wide as too narrow.", "r²SCAN+U can choose the wrong magnetic order, or give one to a crystal that really has none."], "structure": {"cell": {"a": 5.82, "b": 3.748, "c": 6.997, "beta": 104.55}, "sites": [["Co", "2e", 0.1914, 0.25, 0.44], ["As", "2e", 0.1567, 0.25, 0.9035], ["O", "2e", 0.9628, 0.25, 0.0853], ["O", "2e", 0.9785, 0.25, 0.65], ["Cl", "2e", 0.5422, 0.25, 0.3213]], "relaxed_in": "r²SCAN+U (U = 2.3 eV on Co)", "starting_structure": "a calculated one from the Open Quantum Materials Database"}, "values": {"refractive_index_at_long_wavelengths": 2.05, "electronic_permittivity": 4.19, "refractive_index_at_589_nm": 2.1, "refractive_index_at_589_nm_by_polarisation": {"nearly perpendicular to the bc plane": 2.02, "at 6° from c": 2.13, "along b": 2.15}, "birefringence_at_long_wavelengths": 0.12, "birefringence_at_589_nm": 0.131, "abbe_number": 30, "onset_of_direct_absorption_at_1_per_μm_eV": 4.1, "onset_above_band_gap_eV": 0.34, "onset_of_direct_absorption_at_10_per_μm_eV": 5.06, "direct_absorption_at_589_nm_per_μm": 0, "efficiency_of_an_ideal_solar_cell_0.5_μm_thick_by_direct_absorption_percent": 0.1}, "ground_state": {"method": "r²SCAN+U", "program": "dft", "energy_above_hull_meV_per_atom": 88, "magnetic_order": "antiferromagnetic"}, "notes_on_the_results": {"notes": ["Every transition is moved up by 0.99 eV, which makes the least direct gap 3.80 eV, as in HSE06. The band gap in HSE06 is 3.76 eV, and without phonons nothing is absorbed between the two.", "The transition across r²SCAN+U's least direct gap is forbidden or nearly so: its Kane energy 2|p|²/m is under 0.01 eV. The first transition at that point whose mean Kane energy is 1 eV or more lies 2.45 eV higher.", "Direct absorption that is under 1 per μm, but can still matter in a thick piece, begins at the least direct gap of 3.80 eV.", "Some polarisation reaches 1 per μm at 3.86 eV, and at 4.25 eV all of them do, a spread of 0.39 eV. The first polarisation lies at 43° from a and the last nearly perpendicular to the bc plane, 29° apart. In between, the strongest absorption falls back to 1.3 per μm, at 4.11 eV.", "Up to 11 eV, the mean ε₂, smoothed by 0.1 eV, has a peak of 5.9 at 8.1 eV."]}, "run_times": {"this_property": ["HSE06 single point with band energies (20 atoms, 24 k-points, bands at 7 k-points, spin-polarised): 64 s on 16 vCPUs (Intel Xeon).", "r²SCAN+U single point with independent-particle optics (20 atoms, 144 k-points, 72-point k-mesh for the optics, 185 bands, k·p interpolation between the k-points, spin-polarised): 59 s on 16 vCPUs (AMD EPYC).", "r²SCAN+U single point with independent-particle optics (20 atoms, 144 k-points, 1 k-point for the optics, 53 empty bands, spin-polarised): 68 s on 16 vCPUs (Intel Xeon).", "Together these used 51 vCPU-minutes."]}}